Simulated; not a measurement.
{"formula": "AuZnGa4", "space_group": "P222", "property": "optical response and colour of a metal", "method": {"name": "r²SCAN", "program": "dft", "known_error": "In our tests on 21 metals, its reflectance near 633 nm missed the measured one by 4 percentage points in the median, but by 19 to 28 in copper, TiN and AuAl₂, and in an earlier test by 38 in VN."}, "notes": ["The spectrum is that of independent particles, without local fields or spin–orbit coupling. The free electrons' damping isn't calculated, but taken as 0.1 eV. The transitions between bands are smeared by 0.1 eV, and their lifetimes, which would smooth peaks and dips, are left out.", "A reflectance is a flat surface's at normal incidence, and the colour is that of its mirror reflection in daylight. They and ε are means over polarisations. The film is free-standing and has that mean ε, and the sunlight is AM1.5G. The sphere is far smaller than the wavelength, and a value for a range is a mean over photon energy.", "The lowest plasmon is taken as the first energy at which ε₁ rises through zero with an ε₂ under 2, or under 5 if that zero is sharp. The strongest peak of energy loss can lie far higher. Over 8 eV ε₁ often grazes zero, so the plasmon can be many eV wide, and another zero could have counted. Its energy hasn't been tested against measurement."], "structure": {"cell": {"a": 5.526, "b": 6.152, "c": 6.159}, "sites": [["Au", "1a", 0, 0, 0], ["Au", "1g", 0, 0.5, 0.5], ["Zn", "1b", 0.5, 0, 0], ["Zn", "1c", 0, 0.5, 0], ["Ga", "4u", 0.2494, 0.1543, 0.6504], ["Ga", "4u", 0.332, 0.337, 0.2249]], "relaxed_in": "r²SCAN", "starting_structure": "a calculated one from the Alexandria database"}, "values": {"unscreened_plasma_energy_of_free_electrons_eV": 5.59, "least_unscreened_plasma_energy_over_polarisations_eV": 5.32, "polarisation_of_plasmon_and_onset": "along a", "lowest_plasmon_eV": 13.5, "interband_onset_eV": null, "reflectance_percent": {"450 nm": 81, "550 nm": 81, "633 nm": 82, "650 nm": 82}, "permittivity_at_633_nm": {"ε1": -36, "ε2": 31}, "interband_ε2": {"0.5 eV": 196, "0.75 eV": 154, "1 eV": 109, "1.25 eV": 75, "1.5 eV": 52, "2 eV": 29, "3 eV": 11, "5 eV": 3.0}, "plasmonic_quality_−ε1/ε2_at_633_nm": 1.2, "colour_CIELAB": {"L*": 92, "a*": 0, "b*": 0, "C*": 0}, "sunlight_absorbed_by_an_opaque_piece_percent": 18, "daylight_through_a_10_nm_film_percent": 11, "width_of_hyperbolic_range_eV": 0.0, "absorption_of_a_small_sphere_in_water_um2_per_um3": {"400 to 700 nm": 5.9, "700 to 1350 nm": 1.5}, "mean_interband_ε2_from_800_to_2500_nm": 112}, "ground_state": {"method": "r²SCAN", "program": "dft", "energy_above_hull_meV_per_atom": 133, "magnetic_order": "none"}, "notes_on_the_results": {"notes": ["The free electrons' plasma energy is 5.59 eV (5.9 along a, 5.5 along b and 5.3 along c). The plasmon is given for light polarised along a, where the crystal conducts best. With the transitions between bands, the lowest plasmon lies at 13.50 eV, where that polarisation's ε₁ rises through zero and ε₂, with the free electrons' part, is 0.63.", "For light polarised along a, the ε₂ of the transitions between bands is already over 1 at 0.3 eV, the lowest energy that is looked at, so no onset is given. A clear window, in which it stays under 1 just above the plasmon, is looked for only where the plasmon lies under 5 eV.", "At 633 nm, depending on the polarisation, it reflects 82% along a, 84% along b and 80% along c, a contrast of 4 points.", "The absorption of a small sphere of it in water has no strong, clear peak between 0.5 and 5 eV, but rises to 95 μm² per μm³ by 5 eV. The sphere's plasmon needs ε₁ near −3.5 and a small ε₂."]}, "run_times": {"this_property": ["r²SCAN single point with independent-particle optics (12 atoms, 300 k-points, 150-point k-mesh for the optics, 147 bands, k·p interpolation between the k-points): 3.8 min on 4 vCPUs (Intel Xeon)."]}}